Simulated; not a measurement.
{"material": "amorphous Si₆₃Al₂₇B₁₀ oxide", "nominal_atomic_percent": {"Al": 9.59, "B": 3.55, "O": 64.48, "Si": 22.38}, "how_its_cells_were_made": "The learned potential PET-MAD-S 1.6 cooled 6 melts of about 100 atoms (starting temperature 4400 to 4500 K) at 120 K/ps, with its pressure corrected to DFT's, to 45% of their starting temperature, and then to 300 K in a few ps. VASP, in r²SCAN+rVV10 without spin, then relaxed each glass's atoms and volume at 0 K. Springs kept the hot anions from pairing. So fast a quench leaves more disorder than a real glass has, and the composition may really crystallise or unmix.", "cell": "Number 3 of 6. One cell's values scatter about the glass's.", "atoms_in_the_cell": {"Al": 10, "B": 4, "O": 65, "Si": 22}, "structure": {"method": "A learned potential's quench, last relaxed in r²SCAN+rVV10 by our DFT code.", "cubic_cell_side_angstrom": 11.205, "positions_angstrom": {"Al": [[5.23, 1.43, 3.27], [10.87, 2.75, 10.77], [3.77, 1.99, 0.77], [6.97, 0.45, 1.26], [0.36, 1.46, 8.05], [3.46, 2.03, 9.18], [8.62, 5.84, 8.56], [8.18, 4.47, 3.69], [7.19, 8.18, 0.99], [1.02, 5.69, 0.17]], "B": [[4.76, 10.13, 5.89], [10.1, 10.06, 8.85], [10.75, 4.18, 9.04], [3.03, 9.85, 7.46]], "O": [[2.56, 5.79, 10.61], [6.42, 9.82, 1.03], [8.33, 3.21, 2.59], [8.53, 6.15, 3.58], [7.48, 4.71, 0.68], [9.09, 6.87, 9.88], [1.27, 7.82, 5.74], [11.05, 1.27, 6.44], [7.13, 0.11, 7.94], [1.29, 4.9, 1.71], [5.12, 5.13, 10.95], [1.97, 3.24, 3.76], [6.7, 7.11, 11.01], [10.72, 2.77, 8.93], [10.35, 9.12, 9.79], [0.96, 0.94, 3.97], [6.65, 2.14, 6.47], [4.85, 2.88, 2.01], [4.99, 1.78, 8.46], [6.87, 8.89, 7.08], [3.92, 9.29, 6.59], [7.23, 5.06, 9.28], [9.3, 9.95, 7.76], [11.1, 10.15, 5.22], [3.52, 10.23, 8.66], [9.37, 2.91, 0.23], [6.28, 5.2, 3.2], [10.83, 0.03, 9.19], [4.15, 9.6, 11.09], [5.1, 0.14, 6.35], [9.56, 0.95, 4.28], [2.35, 9.77, 4.38], [5.02, 9.76, 4.6], [3.94, 4.78, 8.58], [3.53, 7.47, 4.33], [5.39, 6.78, 7.45], [0.6, 1.38, 11.1], [8.94, 10.03, 2.95], [10.92, 10.33, 0.92], [3.69, 4.99, 3.0], [7.74, 4.12, 5.3], [8.09, 6.6, 7.12], [3.99, 9.19, 2.36], [5.23, 4.42, 6.34], [1.66, 10.19, 10.51], [8.54, 0.0, 0.66], [3.67, 1.14, 3.98], [1.54, 5.75, 4.22], [6.98, 0.6, 3.21], [6.69, 7.81, 2.58], [0.07, 7.15, 0.18], [5.55, 3.04, 4.24], [3.07, 5.94, 6.42], [2.01, 1.7, 8.37], [2.42, 1.62, 1.77], [3.59, 0.83, 10.55], [9.0, 8.56, 0.75], [4.98, 0.44, 1.59], [1.75, 10.03, 7.05], [7.95, 10.53, 5.46], [6.48, 7.13, 5.1], [6.9, 2.07, 0.66], [3.47, 3.22, 10.58], [0.17, 4.44, 10.32], [10.13, 4.99, 8.24]], "Si": [[2.27, 1.69, 3.37], [3.75, 4.83, 10.2], [4.41, 5.51, 7.22], [7.02, 6.7, 3.65], [6.68, 5.52, 10.72], [4.81, 10.01, 1.28], [2.06, 4.71, 3.1], [5.04, 4.15, 3.03], [3.72, 9.02, 3.94], [2.36, 6.73, 5.2], [5.92, 1.06, 7.4], [8.32, 11.15, 4.01], [1.28, 9.43, 5.57], [7.85, 10.16, 7.04], [6.34, 3.48, 5.68], [8.01, 3.2, 1.0], [3.19, 10.5, 10.19], [9.4, 10.1, 1.39], [10.98, 0.59, 5.0], [0.36, 11.06, 10.81], [6.75, 7.3, 6.7], [10.0, 7.8, 10.72]]}}, "density": {"method": "The volume that VASP's r²SCAN+rVV10 gave after the learned potential's quench.", "known_error": "It was 4% from the measured density (root mean square) in 45 oxide glasses and dense films.", "g_per_cm3": 2.33}, "thermal_conductivity": {"method": "Calculated by the harmonic theory of Allen and Feldman, in r²SCAN+rVV10 without spin, by our plane-wave PAW DFT code. That relaxed the cell's atoms again at its volume, to 0.003 eV/Å, and found its force constants by perturbation theory, at 500 eV and Γ. They were interpolated to 4×4×4 wavevectors, with the long-ranged forces of the Born charges. A mode's diffusivity sums its couplings to the others by the heat flux, and we gave that sum's delta function a Gaussian's standard deviation of 1.5 meV, which is four spacings of the lower half of the modes. The modes have Bose–Einstein statistics, and the structure is frozen at every temperature. Anharmonicity, the long free paths of sound waves, any electrons' heat and a film's interfaces are left out.", "known_error": "It usually reads low, and it failed its check on films. For about 55 bulk oxide glasses at room temperature, it gave a median 0.8 of the measured value, and 0.65 to 1.1 for eight in ten. About a quarter of those were measured as diffusivities, which we multiplied by our own heat capacities. For 19 oxide and nitride films the median was 0.8 too, but that range was 0.5 to 1.6, and it predicted the changes between one laboratory's films no better than assuming none. In–Zn and In–Ga–Zn oxides read 0.45 to 0.75, and no oxide of Hf or Zr could be checked. Other temperatures are nearly unchecked, and the cold values can be much lower still, as Si₃N₄'s was at 100 K.", "at_300_k_w_per_m_k": 0.871, "along_x_y_and_z_at_300_k_w_per_m_k": [0.785, 0.854, 0.975], "by_temperature_w_per_m_k": {"100 K": 0.419, "150 K": 0.592, "200 K": 0.715, "250 K": 0.804, "300 K": 0.871, "400 K": 0.963, "500 K": 1.02, "600 K": 1.06}}, "dielectric_response": {"method": "Perturbation theory in r²SCAN+rVV10 by our DFT code, on a shifted 2×2×2 mesh, with the ions' part from the harmonic modes at Γ. One soft mode can dominate that part in a cell.", "known_error": "These weren't themselves checked against measurements. In 356 oxide cells both constants were a median 2% above those of a method in VASP, whose static constant erred by about 25% against measured oxides. That one was 1.6 to 1.8 times too high for five of nine films with much La or Zr, and only 0.4 to 0.6 of the four highest measured constants, those of Nb₂O₅, SrTa₂O₆, LaLuO₃ and a bismuth borate.", "electronic_dielectric_constant": 2.25, "static_dielectric_constant": 4.6, "mean_born_charges_e": {"Al": 2.67, "B": 2.15, "O": -1.62, "Si": 3.19}}, "run_times": ["r²SCAN+rVV10 relaxation, perturbation theory with a field and Allen–Feldman sums in our DFT code (101 atoms): 442 s on 16 vCPUs (AMD EPYC)."]}